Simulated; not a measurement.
{"formula": "Mg2HfZn6", "space_group": "Immm", "property": "electric field gradients and quadrupole couplings", "method": {"name": "r²SCAN", "program": "dft", "known_error": "In our tests on 74 crystals, 83 quadrupole couplings of various elements lay typically 10% from the measured ones, and within 25% four times in five, though small ones can be far off."}, "notes": ["The gradients are for atoms at rest. Vzz is the tensor's principal value of largest size. A coupling is the size of eQVzz/h, for the isotope's tabulated quadrupole moment Q (Stone, IAEA, INDC(NDS)-0833, 2021). A site's number counts its element's sites in the structure's order.", "Spin–orbit coupling is left out, which can move the gradients at and beside Hf. In our tests it moved some heavy elements' by next to nothing, and Bi's in Bi₂Se₃ by over half."], "caution": "Some of these results are doubtful; see the notes after them.", "structure": {"cell": {"a": 2.949, "b": 7.517, "c": 13.326}, "sites": [["Mg", "4i", 0, 0, 0.3542], ["Hf", "2b", 0, 0.5, 0.5], ["Zn", "4g", 0, 0.3269, 0], ["Zn", "8l", 0, 0.1732, 0.1721]], "relaxed_in": "r²SCAN", "starting_structure": "a calculated one from the Alexandria database"}, "values": {"sites": {"Mg": {"Vzz_1e21_V_per_m2": 0.15, "asymmetry": 0.8, "isotope": "25Mg", "quadrupole_coupling_size_MHz": 0.74, "highest_NQR_line_MHz": 0.202}, "Hf": {"Vzz_1e21_V_per_m2": 11.7, "asymmetry": 0.86, "isotope": "177Hf", "quadrupole_coupling_size_MHz": 955, "highest_NQR_line_MHz": 189}, "Zn1": {"Vzz_1e21_V_per_m2": -5.06, "asymmetry": 0.83, "Vzz_axis": "along b (towards a neighbouring Zn)", "isotope": "67Zn", "quadrupole_coupling_size_MHz": 14.9, "highest_NQR_line_MHz": 4.06}, "Zn2": {"Vzz_1e21_V_per_m2": -4.39, "asymmetry": 0.74, "Vzz_axis": "at 57° to its shortest bond (to Zn)", "isotope": "67Zn", "quadrupole_coupling_size_MHz": 13.0, "highest_NQR_line_MHz": 3.58}}}, "ground_state": {"method": "r²SCAN", "program": "dft", "energy_above_hull_meV_per_atom": 113, "magnetic_order": "none"}, "notes_on_the_results": {"notes": ["At Mg and Hf, a coarser mesh of k-points may change the gradient by up to a quarter, or by 0.04 × 10²¹ V/m² where it is small.", "Where the asymmetry is near 1, Vzz's sign and axis say little."]}, "run_times": {"this_property": ["r²SCAN single point with electric field gradients, 2 runs (9 atoms): 17 s (1,536 k-points) and 20 s (3,240 k-points) on 16 vCPUs."]}}